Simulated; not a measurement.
{"formula": "K2Au2ThTe4", "space_group": "C2/m", "property": "orbital make-up of the electronic states", "method": {"name": "r²SCAN+rVV10, with Löwdin's projections of the states", "program": "our DFT code", "known_error": "In our tests on 61 crystals, our DFT code and VASP agreed within 0.05 eV on a centre and 1 point on a share nine times in ten, but another choice of orbitals often changes a share by 10 to 60% of itself, and typically moves a centre by 0.1 eV, or by 0.3 for an early metal's d and 0.7 for a metal's p."}, "notes": ["Our DFT code projects the states on free atoms' orbitals, made orthogonal by Löwdin's method, and our own script averages over energy, so counts and shares are approximate.", "A shell's centre is the mean energy of the middle 80% of its filled states, over all its element's atoms, and its marks are the means around their 10% and 90% points. Its count includes its share of the bonds, so a formally empty shell has one too.", "Energies are from the valence-band top, and states are counted down to −12 eV, or −17 for K 3p, Th 6d, Te 5s and Te 5p. A shell may have gaps between its marks, so its centre is a mean and needn't be a level. Weight in a distant band can pull a mark far out, and the centre too.", "The shares of the highest filled and the lowest empty state are means over any states that are degenerate with them. Those within 0.3 eV can differ, since a flatter band nearby can outweigh that state.", "In reality the 5f states of Th are much changed by spin–orbit coupling and by correlation, which are left out, so their figures are only a rough guide.", "The rest of the states lies in shells that aren't named, such as most elements' outer s, or in no orbital, as between the atoms. Most metals' empty p shells aren't projected on, so their neighbours' counts and shares take in part of that weight.", "The d shell of Th is wide enough to take in part of the neighbours' states, so its weight in the filled states can be too high.", "The f shell of Th is empty in the free atom, so its count is mixed in from other states, and its weight in the filled states depends much on the projection.", "r²SCAN puts the empty f levels of Th too low, so their share of the lowest empty states can be too high.", "The remaining notes are on the crystal's structure and ground state.", "Without spin–orbit coupling, a narrow gap in r²SCAN+rVV10 of a compound of Sb, Te, Hg or Tl can be too wide as well as too narrow."], "caution": "The crystal's structure or ground state is in some doubt; see the notes after the results.", "values": {"filled_shells": {"K 3p": {"electrons_per_atom": 6.0, "centre_eV": -14.55, "lower_mark_eV": -14.6, "upper_mark_eV": -14.5}, "Au 5d": {"electrons_per_atom": 9.7, "centre_eV": -4.17, "lower_mark_eV": -5.1, "upper_mark_eV": -2.1}, "Th 6d": {"electrons_per_atom": 2.5, "centre_eV": null, "lower_mark_eV": null, "upper_mark_eV": -1.4}, "Th 5f": {"electrons_per_atom": 0.6, "centre_eV": -1.69, "lower_mark_eV": -4.9, "upper_mark_eV": -0.6}, "Te 5s": {"electrons_per_atom": 1.8, "centre_eV": -11.19, "lower_mark_eV": -11.6, "upper_mark_eV": -8.4}, "Te 5p": {"electrons_per_atom": 4.7, "centre_eV": -2.58, "lower_mark_eV": -5.0, "upper_mark_eV": -0.9}}, "shares_within_0.3_eV_of_the_valence_band_top_percent": {"Te 5p": 65, "Au 5d": 21, "Th 5f": 8, "Th 6d": 2, "the rest": 4}, "shares_within_0.3_eV_of_the_conduction_band_bottom_percent": {"Th 6d": 70, "Te 5p": 10, "Th 5f": 5, "Au 5d": 2, "Te 5s": 1, "the rest": 12}, "shares_of_the_highest_filled_state_percent": {"Te 5p": 67, "Au 5d": 21, "Th 5f": 9, "the rest": 3}, "shares_of_the_lowest_empty_state_percent": {"Th 6d": 77, "Te 5p": 9, "Au 5d": 2, "the rest": 12}}, "structure": {"cell": {"a": 16.425, "b": 4.518, "c": 8.358, "beta": 110.09}, "sites": [["K", "4i", 0.1363, 0, 0.5879], ["Au", "4i", 0.343, 0, 0.9885], ["Th", "2a", 0, 0, 0], ["Te", "4i", 0.2024, 0, 0.2042], ["Te", "4i", 0.4914, 0, 0.2612]], "relaxed_in": "r²SCAN+rVV10", "starting_structure": "a calculated one from the Alexandria database"}, "ground_state": {"method": "r²SCAN+rVV10", "program": "our DFT code", "energy_above_hull_meV_per_atom": 27, "magnetic_order": "none"}, "notes_on_the_results": {"notes": ["Part of Th 6d lies far down, among the s bands, which pull its lower mark down to −9.6 eV, and can pull its centre too, which comes out at −3.45 eV, so neither is given as a value.", "The highest energy at which K 3p holds most of the states is −14.49 eV, and the next band begins 2.50 eV above that.", "These states are calculated without spin–orbit coupling, which would split Au 5d, Te 5p, Th 5f and Th 6d.", "The remaining notes are on the crystal's structure and ground state.", "The crystal's relaxation moved far from the starting structure."]}, "run_times": {"this_property": ["Our DFT code, r²SCAN+rVV10 single point with density of states (9 atoms, 196 k-points, 1,183-point k-mesh for the density of states): 71 s on 16 vCPUs (Intel Xeon)."]}}